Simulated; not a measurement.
{"material": "amorphous SiO₂/largely crystalline HfO₂ with an oxide layer of 50% Nb and 50% Y", "family": "dipole layers between amorphous silica and largely crystalline hafnia", "design": {"dopant": "Nb", "codopant": "Y", "share": 50}, "added_cations_1e14_per_cm2": {"Nb": 3.63, "Y": 3.63}, "method": "Learned potentials made this structure. NEP89 quenched the two films, and PET-MAD relaxed them, and then, with every mass set to 25 u, melted the middle of the stack at 5000 K, held it at 3200 K for 4.5 ps, cooled it to 1400 K in 9 ps and then to 100 K, and relaxed it. r²SCAN at 500 eV (PAW, Γ point, dipole correction) then relaxed it for up to 12 steps, towards 0.12 eV/Å. Atoms tagged 0 stayed where the potentials put them, and those tagged 2 moved as one body. The undoped stacks' and crystalline oxides' values were calculated beforehand in the DFT code, with the same PAW files. A threshold shift is the vacuum step of a blank, which is the same stack with a layer of HfO₂, less this stack's.", "check_against_measurements": "This method missed its check: for six elements, differences between mean shifts were 0.32 V off, where 0.25 was allowed and predicting no change gives 0.44. That supports a large change's direction, and not its size. The other quantities are unchecked. No measured shift was compared for Nb. Measured with Y alone, in other stacks: −0.14 V for 0.1 nm of its oxide, and −0.22 V for 0.7 nm (Zheng et al., IEEE Transactions on Electron Devices, 2022).", "limits": "There is no silicon channel, gate metal or fixed charge, and the layer was put at the interface by hand. The potentials have no explicit long-range electrostatics. PET-MAD's energies favour large dipoles more than r²SCAN's do, so it probably exaggerates differences between layers. The slab's free faces can set its gap. The melt's height is fixed by an assumed volume for each oxide, which the added thickness mostly repeats.", "note": "This is one small glass. Its step scatters from glass to glass by 0.6 to 1.2 V, depending on the layer, so only the mean of many is a prediction. A state's shares are as the DFT code divides it among the atoms, and another division would give other shares.", "zero_of_the_shifts": "The blank only adds HfO₂ to HfO₂, which should shift nothing, yet its vacuum step lies 0.26 ± 0.05 V from that of the stack with no layer, for an unknown cause. So the zero of these shifts is unsure by about that much, and those from the blank were mostly more negative than the measured ones. This layer's mean shift is negative from the blank and positive from the stack with no layer, so the calculation doesn't show which way it moves a threshold.", "threshold_shift_of_all_cells_V": {"mean": -0.158, "standard_error": 0.061, "cells": 126, "mean_from_the_stack_with_no_layer": 0.104}, "r2SCAN": {"vacuum_step_hafnia_less_silica_eV": -0.516, "slab_gap_eV": 3.379, "highest_filled_state_shares": {"Si": 0.01, "O": 0.94, "Hf": 0.04, "Y": 0.01, "Nb": 0.0}, "lowest_empty_state_shares": {"Si": 0.0, "O": 0.32, "Hf": 0.04, "Y": 0.01, "Nb": 0.62}, "threshold_shift_V": -1.01, "largest_force_left_eV_per_angstrom": 0.079, "dopants": {"Nb": {"effective_coordination_number": 4.86, "oxygen_bond_angstrom": 1.935, "share_of_its_oxygens_on_Si": 0.35, "share_of_its_oxygens_on_Hf": 0.5}, "Y": {"effective_coordination_number": 5.03, "oxygen_bond_angstrom": 2.275, "share_of_its_oxygens_on_Si": 0.37, "share_of_its_oxygens_on_Hf": 0.63}}, "Si_O_Si_bridges": 40, "oxygens_on_one_Si": 16, "O_O_bonds": 0}, "structure_from_the_learned_potentials": {"cell_angstrom": [10.5, 10.5, 30.0], "elements": "Si Si O O Si O Si O Si Si O O O O O O Si O O Si O O Si O O O O O Si O O O O Si O O Si Si O O Si O Si Si O O Si Si O O O O O O Si O O O O O O O Si O O Si O Si Si O O Si O O O Hf Hf O Hf Hf O Hf Hf O O O O O O Hf O O O O O O O O O Hf Hf O O O Hf Hf O O O Hf O O O O Hf O Hf O O Hf Hf O Hf Hf Hf Hf O O O O O Hf O Hf O O O O O Hf O O O Hf O Y Y O O O O O Y O O O Nb O O O Nb Nb Nb Y O O O O", "tags": "101011110001111000100001101100000001100111100011101010011100011000010001112212221112122122111221222121121112122221211122121121211122221121211122111111111111111111111111", "positions_angstrom": [[8.98, 4.985, 13.4], [3.743, 7.962, 6.442], [7.618, 0.69, 14.703], [6.683, 7.696, 8.337], [9.935, 7.959, 12.72], [1.329, 7.83, 9.782], [4.194, 10.319, 12.32], [2.71, 5.612, 9.455], [7.82, 4.75, 7.495], [2.595, 2.684, 7.772], [5.491, 1.182, 6.609], [0.918, 0.058, 15.254], [4.09, 3.247, 13.12], [3.069, 8.98, 15.089], [4.399, 0.795, 10.99], [7.615, 5.301, 9.014], [2.109, 6.927, 8.752], [10.08, 1.79, 8.608], [6.088, 6.874, 10.719], [6.416, 6.373, 9.222], [4.412, 10.348, 8.571], [3.906, 3.559, 8.091], [4.159, 0.345, 7.034], [3.187, 1.268, 15.168], [4.812, 7.111, 15.169], [9.396, 4.462, 7.332], [0.478, 1.931, 11.205], [6.306, 9.604, 10.278], [6.806, 7.455, 6.726], [1.114, 6.364, 7.62], [6.284, 1.548, 9.105], [2.072, 2.208, 9.208], [2.573, 7.153, 5.59], [4.028, 4.717, 9.212], [5.128, 5.672, 8.559], [9.744, 4.028, 10.51], [10.474, 8.708, 9.713], [6.64, 1.864, 7.54], [7.368, 5.939, 6.47], [3.746, 5.781, 12.82], [0.384, 3.553, 11.556], [0.889, 7.71, 13.345], [7.187, 0.43, 16.25], [9.496, 8.738, 6.798], [3.752, 9.564, 6.142], [1.523, 3.654, 7.098], [2.435, 10.411, 14.657], [0.724, 1.367, 9.704], [4.398, 4.187, 10.706], [0.493, 5.216, 5.402], [4.346, 8.761, 11.738], [6.892, 3.44, 7.263], [9.148, 6.515, 12.901], [9.544, 8.254, 8.359], [1.056, 6.641, 6.028], [9.739, 8.343, 11.094], [2.751, 10.499, 13.018], [0.571, 10.245, 9.691], [3.296, 7.754, 8.007], [2.926, 1.389, 6.881], [8.011, 1.134, 7.142], [7.892, 1.136, 11.867], [3.459, 4.326, 12.102], [10.473, 7.84, 5.845], [5.292, 7.533, 6.11], [9.605, 1.288, 7.114], [10.063, 10.273, 6.732], [5.355, 0.328, 9.776], [0.107, 3.94, 6.394], [7.954, 8.522, 6.255], [10.096, 2.412, 6.006], [5.876, 8.391, 11.314], [5.615, 0.672, 18.943], [5.213, 8.278, 18.63], [1.966, 4.111, 22.781], [8.686, 0.61, 24.162], [10.363, 0.696, 16.79], [4.684, 7.616, 22.587], [3.439, 0.612, 24.172], [6.1, 2.362, 23.062], [8.683, 9.33, 20.564], [1.621, 5.999, 18.537], [6.857, 2.265, 18.894], [9.936, 4.115, 22.576], [0.197, 2.357, 20.908], [9.935, 0.613, 22.58], [4.735, 2.366, 24.538], [5.864, 9.364, 20.965], [4.685, 0.616, 22.584], [0.852, 5.862, 23.062], [5.882, 2.384, 20.935], [3.318, 9.602, 20.509], [3.244, 4.886, 19.165], [9.934, 7.614, 22.577], [1.965, 7.614, 22.782], [6.075, 6.101, 17.749], [9.983, 2.365, 24.536], [7.543, 9.363, 24.586], [7.542, 5.858, 24.591], [4.442, 8.49, 16.692], [6.1, 9.362, 23.064], [1.888, 4.136, 11.679], [5.006, 4.339, 15.422], [2.292, 2.363, 24.598], [4.485, 0.699, 20.546], [1.848, 9.123, 19.195], [5.685, 5.927, 20.688], [2.293, 9.363, 24.597], [2.934, 9.437, 17.617], [3.437, 7.613, 24.174], [7.214, 0.612, 22.771], [4.685, 4.12, 22.587], [1.965, 0.613, 22.784], [8.36, 1.055, 19.366], [0.852, 2.362, 23.066], [10.085, 3.846, 12.961], [4.445, 4.985, 17.347], [8.049, 3.782, 19.667], [9.984, 9.359, 24.537], [8.689, 7.609, 24.163], [9.629, 7.563, 20.444], [7.542, 2.36, 24.585], [9.921, 0.491, 20.449], [4.547, 7.814, 20.421], [0.851, 9.362, 23.065], [9.908, 4.206, 20.456], [7.215, 4.113, 22.772], [8.581, 10.304, 16.907], [5.58, 3.894, 18.804], [0.651, 5.84, 20.862], [7.212, 7.61, 22.778], [3.437, 4.112, 24.173], [9.984, 5.86, 24.534], [8.688, 4.11, 24.161], [8.587, 5.843, 20.757], [10.161, 2.627, 16.578], [4.734, 5.863, 24.548], [8.425, 5.086, 17.607], [2.292, 5.863, 24.593], [4.381, 3.899, 20.478], [0.693, 5.874, 16.566], [3.138, 6.54, 17.062], [4.736, 9.365, 24.543], [6.098, 5.86, 23.07], [3.257, 3.383, 16.931], [7.118, 9.449, 19.0], [5.681, 5.714, 13.885], [0.286, 4.426, 18.63], [6.064, 9.778, 16.486], [3.298, 2.276, 20.444], [0.382, 7.668, 18.809], [2.752, 7.33, 19.698], [2.407, 6.753, 14.599], [7.986, 7.388, 19.029], [7.518, 4.514, 12.77], [5.531, 0.096, 13.19], [9.883, 4.548, 16.682], [9.118, 9.243, 13.366], [0.496, 0.215, 18.634], [8.953, 4.908, 15.004], [7.23, 5.631, 19.161], [3.385, 3.18, 15.08], [7.503, 10.292, 13.077], [7.899, 3.17, 11.084], [6.85, 8.438, 12.58], [2.112, 4.394, 14.654], [0.66, 9.356, 20.952], [6.946, 1.868, 16.932]]}, "structure_after_r2SCAN": {"cell_angstrom": [10.5, 10.5, 30.0], "elements": "Si Si O O Si O Si O Si Si O O O O O O Si O O Si O O Si O O O O O Si O O O O Si O O Si Si O O Si O Si Si O O Si Si O O O O O O Si O O O O O O O Si O O Si O Si Si O O Si O O O Hf Hf O Hf Hf O Hf Hf O O O O O O Hf O O O O O O O O O Hf Hf O O O Hf Hf O O O Hf O O O O Hf O Hf O O Hf Hf O Hf Hf Hf Hf O O O O O Hf O Hf O O O O O Hf O O O Hf O Y Y O O O O O Y O O O Nb O O O Nb Nb Nb Y O O O O", "tags": "101011110001111000100001101100000001100111100011101010011100011000010001112212221112122122111221222121121112122221211122121121211122221121211122111111111111111111111111", "positions_angstrom": [[9.092, 5.075, 13.334], [3.743, 7.962, 6.442], [7.805, 0.948, 14.508], [6.683, 7.696, 8.337], [10.01, 8.035, 12.679], [1.325, 7.824, 9.78], [4.248, 10.413, 12.316], [2.707, 5.607, 9.444], [7.82, 4.75, 7.495], [2.595, 2.684, 7.772], [5.491, 1.182, 6.609], [1.011, 0.329, 15.192], [4.133, 3.289, 13.105], [3.143, 9.193, 15.034], [4.441, 0.855, 10.972], [7.615, 5.301, 9.014], [2.109, 6.927, 8.752], [10.08, 1.79, 8.608], [6.06, 6.899, 10.712], [6.416, 6.373, 9.222], [4.412, 10.348, 8.571], [3.906, 3.559, 8.091], [4.159, 0.345, 7.034], [3.313, 1.482, 15.178], [5.022, 7.47, 14.988], [9.396, 4.462, 7.332], [0.49, 1.942, 11.185], [6.317, 9.615, 10.258], [6.806, 7.455, 6.726], [1.114, 6.364, 7.62], [6.284, 1.548, 9.105], [2.072, 2.208, 9.208], [2.573, 7.153, 5.59], [4.028, 4.717, 9.212], [5.128, 5.672, 8.559], [9.916, 4.079, 10.359], [10.495, 8.734, 9.688], [6.64, 1.864, 7.54], [7.368, 5.939, 6.47], [3.822, 5.869, 12.754], [0.485, 3.586, 11.46], [0.966, 7.83, 13.299], [7.37, 0.795, 16.073], [9.496, 8.738, 6.798], [3.752, 9.564, 6.142], [1.523, 3.654, 7.098], [2.539, 10.649, 14.648], [0.734, 1.367, 9.687], [4.425, 4.207, 10.693], [0.493, 5.216, 5.402], [4.354, 8.84, 11.744], [6.892, 3.44, 7.263], [9.287, 6.551, 12.722], [9.544, 8.254, 8.359], [1.056, 6.641, 6.028], [9.764, 8.475, 11.082], [2.827, 10.704, 13.006], [0.63, 10.25, 9.62], [3.296, 7.754, 8.007], [2.926, 1.389, 6.881], [8.011, 1.134, 7.142], [7.985, 1.066, 11.737], [3.535, 4.389, 12.107], [10.473, 7.84, 5.845], [5.292, 7.533, 6.11], [9.605, 1.288, 7.114], [10.063, 10.273, 6.732], [5.368, 0.346, 9.763], [0.107, 3.94, 6.394], [7.954, 8.522, 6.255], [10.096, 2.412, 6.006], [5.873, 8.43, 11.305], [5.985, 1.078, 18.761], [5.565, 8.644, 18.45], [2.325, 4.546, 22.599], [9.045, 1.045, 23.981], [10.512, 1.048, 16.717], [5.043, 8.05, 22.406], [3.798, 1.047, 23.991], [6.459, 2.796, 22.88], [9.025, 9.766, 20.376], [1.995, 6.415, 18.435], [7.206, 2.677, 18.688], [10.296, 4.549, 22.395], [0.54, 2.787, 20.729], [10.295, 1.048, 22.399], [5.094, 2.8, 24.357], [6.214, 9.791, 20.782], [5.044, 1.05, 22.403], [1.212, 6.297, 22.881], [6.273, 2.802, 20.739], [3.671, 10.039, 20.327], [3.62, 5.318, 19.029], [10.293, 8.048, 22.396], [2.324, 8.049, 22.601], [6.456, 6.458, 17.492], [10.342, 2.799, 24.355], [7.902, 9.798, 24.405], [7.902, 6.293, 24.41], [4.688, 8.823, 16.544], [6.459, 9.797, 22.883], [1.953, 4.171, 11.704], [5.145, 4.717, 15.206], [2.652, 2.797, 24.416], [4.851, 1.119, 20.366], [2.19, 9.55, 19.042], [6.057, 6.36, 20.489], [2.653, 9.798, 24.415], [3.272, 9.867, 17.474], [3.797, 8.047, 23.993], [7.574, 1.047, 22.589], [5.044, 4.554, 22.405], [2.324, 1.047, 22.603], [8.747, 1.506, 19.129], [1.211, 2.796, 22.884], [10.008, 3.791, 12.789], [4.802, 5.342, 17.151], [8.407, 4.218, 19.435], [10.343, 9.793, 24.355], [9.048, 8.043, 23.982], [9.972, 7.994, 20.269], [7.901, 2.794, 24.404], [10.261, 0.924, 20.279], [4.901, 8.236, 20.249], [1.21, 9.796, 22.884], [10.255, 4.631, 20.279], [7.574, 4.547, 22.59], [8.721, 10.637, 16.787], [5.944, 4.308, 18.616], [1.01, 6.262, 20.669], [7.571, 8.045, 22.597], [3.797, 4.547, 23.992], [10.343, 6.294, 24.352], [9.047, 4.544, 23.98], [8.95, 6.258, 20.574], [10.423, 2.973, 16.533], [5.094, 6.298, 24.367], [8.878, 5.599, 17.452], [2.651, 6.298, 24.412], [4.762, 4.316, 20.303], [1.078, 6.285, 16.394], [3.486, 6.913, 16.955], [5.096, 9.799, 24.361], [6.457, 6.294, 22.888], [3.672, 3.659, 16.915], [7.46, 9.857, 18.818], [5.833, 6.124, 13.66], [0.691, 4.814, 18.47], [6.222, 10.174, 16.251], [3.68, 2.703, 20.281], [0.732, 8.084, 18.644], [3.09, 7.762, 19.574], [2.53, 6.983, 14.584], [8.326, 7.811, 18.861], [7.6, 4.627, 12.791], [5.614, 0.145, 13.156], [10.297, 4.922, 16.574], [9.122, 9.232, 13.385], [0.811, 0.603, 18.476], [9.317, 5.105, 14.906], [7.586, 6.057, 18.953], [3.564, 3.399, 15.069], [7.569, 10.336, 13.029], [8.152, 3.194, 11.211], [6.839, 8.408, 12.581], [2.201, 4.52, 14.698], [1.001, 9.792, 20.781], [7.196, 2.267, 16.708]]}, "run_times": ["melt and quench of 2 cells with the learned potential PET-MAD, 64 runs (168 atoms): 2,430 to 6,181 s each on 4 vCPUs (AMD EPYC, Intel Xeon).", "r²SCAN relaxation, 128 runs (168 atoms): 105 to 1,023 s each on 16 vCPUs (AMD EPYC, Intel Xeon).", "HSE06 single point, 4 runs (168 atoms): 433 to 1,474 s each on 16 vCPUs (AMD EPYC, Intel Xeon)."]}